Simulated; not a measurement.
{"formula": "TaSbO4", "space_group": "Cmc2_1", "property": "relaxed structure and formation energy", "method": {"name": "r²SCAN", "program": "dft", "known_error": "On oxides and halides in our tests, it missed measured formation enthalpies by 0.07 eV per atom and volumes by 1% on average. Its competing phases and elements may have used any of our builds. Put on one zero, their energies agreed within 0.13 meV per atom in nine of ten, but about one magnetic run in fifty ended in another state."}, "notes": ["A learned potential took the relaxation's first steps, and DFT finished it. No distortion of lower symmetry was looked for, except any that an order of spins or orbitals brings, so the crystal may be unstable against one.", "The values with spin–orbit coupling rest on a further run, with no atom moved. All the others leave it out.", "The hull is built from a list of measured and predicted phases of these elements, in the same method. Most of those were relaxed by a learned potential and then loosely by DFT, which in a few left the potential's cell as it was.", "In our tests the cohesive energies of 22 transition metals missed by 0.4 eV per atom on average, and a compound carries its elements' errors in proportion.", "A label such as O1 counts that element's sites, in the structure's order.", "The formation energy is relative to bcc Ta, rhombohedral Sb and O₂ molecules.", "In a wide-gap oxide of Ti, V, Nb, Ta, Mo or W, the gap in r²SCAN is typically 0 to 15% below the measured edge of absorption, by our tests."], "structure": {"cell": {"a": 3.924, "b": 14.711, "c": 5.749}, "sites": [["Ta", "4a", 0, 0.0899, 0], ["Sb", "4a", 0, 0.3279, 0.0762], ["O", "4a", 0, 0.0134, 0.2586], ["O", "4a", 0, 0.1742, 0.7122], ["O", "4a", 0, 0.1999, 0.1833], ["O", "4a", 0, 0.3984, 0.4231]], "relaxed_in": "r²SCAN", "before_relaxation": {"source": "a calculated one from the Alexandria database", "space_group": "Cmc2_1", "cell": {"a": 3.949, "b": 14.981, "c": 5.814}, "sites": [["Ta", "4a", 0, 0.0887, 0], ["Sb", "4a", 0, 0.3228, 0.0806], ["O", "4a", 0, 0.0113, 0.2545], ["O", "4a", 0, 0.1775, 0.7224], ["O", "4a", 0, 0.1958, 0.193], ["O", "4a", 0, 0.3991, 0.4253]]}}, "values": {"formation_energy_eV_per_atom": -2.366, "energy_above_hull_meV_per_atom": 57, "cohesive_energy_eV_per_atom": 6.01, "band_gap_eV": 3.06, "gap_is_direct": false, "least_direct_gap_eV": 3.32, "density_g_per_cm3": 7.34, "volume_Å3_per_atom": 13.83, "magnetic_order": "none", "formation_energy_with_spin_orbit_eV_per_atom": -2.356, "band_gap_with_spin_orbit_eV": 3.01, "least_direct_gap_with_spin_orbit_eV": 3.28, "dimensions_of_bonding": 3, "is_polar": true, "nearest_neighbours_Å": {"Ta–O": 1.86, "Sb–O": 1.98}, "neighbours": {"Ta": "6 O at 1.86 to 2.07 Å [TaO₆ octahedron, uneven bonds, angles 77 to 103°]", "Sb": "4 O (1 at 1.98, 2 at 2.11 and 1 at 2.25 Å) [SbO₄, all to one side, with angles of 71, 83, 99 and 137°]", "O1": "2 Ta at 1.86 and 2.06 Å (169° apart)", "O2": "1 Ta at 2.07 Å and 2 Sb at 2.11 Å", "O3": "1 Ta at 1.93 Å and 1 Sb at 1.98 Å (Ta–O–Sb 129°)", "O4": "2 Ta at 2.02 Å (153° apart) and 1 Sb at 2.25 Å"}, "shortest_distances_of_other_pairs_Å": {"Ta–Sb": 3.35, "Ta–Ta": 3.91, "Sb–Sb": 3.92}, "lowest_mixture_of_other_formulas": [{"formula": "Ta2O5", "space_group": "C2/c", "share_of_atoms": 0.583, "formation_energy_eV_per_atom": -3.09, "structure_is_by_analogy": true}, {"formula": "Sb2O3", "space_group": "Fd-3m", "share_of_atoms": 0.417, "formation_energy_eV_per_atom": -1.406, "structure_is_from": "the Materials Project"}], "energy_above_that_mixture_meV_per_atom": 23}, "measured": ["Measured on TaSbO4 (Pna21): band gap 3.7 eV (powder, diffuse reflectance).", "Measured on SbTaO4 (phase not stated): band gap 3.7 eV (powder).", "Measured on SbTaO4 (stibiotantalite, Pna21): density 7.46 g/cm³.", "Measured on SbTaO4 (stibiotantalite, Pna21): density 7.53 g/cm³ (calculated from X-ray cell).", "Measured on TaSbO4 (Pnna): volume 13.37 Å³/atom (diffraction)."], "notes_on_the_results": {"notes": ["Through its 6 O, Ta shares edges with 2 Sb, and corners with 4 Ta (Ta–O–Ta 153 to 169°) and 1 Sb. Through its 4 O, Sb shares edges with 2 Ta, and corners with 1 Ta and 2 Sb (Sb–O–Sb 137°).", "The crystal lies 57 meV per atom above another structure of this formula, one from the Materials Project in space group Pnna. That structure has a formation energy of −2.422 eV per atom and 13.7 Å³ per atom, and is listed with 24 atoms in its primitive cell. On its own mesh of k-points, that structure's gap is 3.4 eV in r²SCAN.", "No moments survive from a start with parallel spins.", "The band gap is indirect, from a point near k = (0.02, 0, 0.39) to Γ. The least direct gap lies at a point near k = (0, 0, 0.25). Here k is in the reciprocal axes of the conventional cell."]}, "run_times": {"relaxation_and_ground_state": ["The learned potential PET-MAD, first guess at the structure, which DFT may not use (12 atoms): 9 s on 4 vCPUs (AMD EPYC).", "r²SCAN single point, 3 runs (12 atoms): from 11 s (48 k-points) to 26 s (48 k-points, spin-polarised) on 4 vCPUs (Intel Xeon), summing to 54 s.", "r²SCAN relaxation (12 atoms, 48 k-points, 7 steps): 25 s on 4 vCPUs (Intel Xeon).", "r²SCAN single point with band energies, 2 runs (12 atoms, 48 k-points): 14 s (bands at 28 k-points) and 25 s (bands at 103 k-points) on 4 vCPUs (Intel Xeon).", "r²SCAN+SOC single point with band energies (12 atoms, 48 k-points, bands at 13 k-points): 8 s on 16 vCPUs (AMD EPYC).", "Together these used 11 vCPU-minutes."]}}